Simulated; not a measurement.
{"formula": "CuAlTe2", "space_group": "I-42d", "property": "point defect", "of": {"defect": "Mg on Cu's site"}, "method": {"name": "r²SCAN+rVV10 supercell at one k-point, searched from several starting structures in PBEsol, corrected for its size, and set against HSE06's band edges", "program": "VASP 6.6.1, with our DFT code for the band edges and the permittivity, and pydefect 0.10.1 for the correction", "known_error": "Twenty donors' levels were 0.15 eV from measured ones on average, but the seven deeper than 0.1 eV were 0.4 off and the worst 1.4; formation energies were 0.5 eV off for Schottky and Frenkel pairs, nearly all in halides, and a like calculation of neutral oxygen vacancies was 0.8 eV off."}, "notes": ["Charges from +1 to −1 were calculated, in a supercell of 48 atoms whose images lie 11.2 Å apart. There, at one mean-value k-point, away from Γ, VASP relaxed seven defect structures with PBEsol, and then, with r²SCAN+rVV10, the best at each charge that the defect held. A relaxation stops, often at its first step in the second functional, once it is predicted to gain under 4 meV more in the first or 8 meV in the second, and that gain is counted. One that runs out of steps may have up to 50 meV left. The size correction (after Kumagai and Oba) uses a static permittivity of 9.9 to 10.3 by axis.", "This Mg has its usual valence at a charge of +1, so at −1 the last electrons may be trapped on the host's atoms beside it, or lie in its own 3s shell. Only the nearest neighbours are listed, so longer bonds may be left out.", "The remaining notes are on the crystal's structure and ground state.", "r²SCAN+rVV10 puts Cu's and Ag's filled d levels too high, so such a compound's gap is typically 0.6 to 1.1 eV too narrow, and can close.", "With spin–orbit coupling a gap in r²SCAN+rVV10 is usually too narrow, so it needn't be nearer the real one than the gap without."], "values": {"host_band_gap_eV": 2.26, "stable_charges": [1, -1], "transition_levels": [{"charges": "+1/-1", "above_valence_band_eV": 1.85, "below_conduction_band_eV": 0.41}], "formation_energy_with_fermi_level_at_valence_band_top_eV": {"+1": -0.11, "-1": 3.6}, "formation_energy_with_fermi_level_in_mid_gap_eV": 1.02, "growth_for_these_energies": {"favours_the_defect": "most", "chemical_potentials_from_elements_at_0_K_eV": {"Mg": -1.65, "Cu": -0.01}, "in_equilibrium_with": ["solid Cu₁₀Al₃ (structure by analogy)", "solid MgTe from the Materials Project", "solid MgAl₂Te₄ (structure by analogy)"]}}, "structure": {"cell": {"a": 6.014, "c": 11.955}, "sites": [["Cu", "4a", 0, 0, 0], ["Al", "4b", 0, 0, 0.5], ["Te", "8d", 0.2408, 0.25, 0.125]], "relaxed_in": "r²SCAN+rVV10", "starting_structure": "a calculated one from the Materials Project"}, "ground_state": {"method": "r²SCAN+rVV10", "program": "our DFT code", "energy_above_hull_meV_per_atom": 0, "magnetic_order": "none"}, "notes_on_the_results": {"notes": ["Aligned by the mean electrostatic potential, HSE06's valence-band top lies 0.48 eV below r²SCAN+rVV10's, and its conduction-band bottom 0.07 eV above r²SCAN+rVV10's, whose gap is 1.71 eV with the supercell's settings. These values leave out spin–orbit coupling, which narrows the ground state's gap by 0.16 eV. Unless it is said below, a deep level stays put while those edges move, so its depth changes by that edge's shift.", "The level (+1/−1) takes more than one electron at once (negative U), and there the charge 0 lies 0.37 eV higher by a hydrogen-like estimate.", "At a charge of +1, it has 4 Te at 2.73 Å, where Cu had 4 Te at 2.57 Å. At a charge of −1, it has 4 Te at 2.71 to 2.92 Å and 2 Al at 3.08 to 3.12 Å, where Cu had 4 Te at 2.57 Å, and lies 0.5 Å off the site, and 2 Al atoms have moved 0.9 Å towards the defect's site.", "With the Fermi level less than 0.11 eV above the valence-band top its energy is below zero, so it would form until it had pushed the Fermi level back."]}, "run_times": {"this_property": ["Our DFT code, r²SCAN single point, 2 runs (8 atoms): 8 s (75 k-points) and 12 s (200 k-points) on 4 vCPUs (AMD EPYC).", "Our DFT code, r²SCAN single point with band energies, 3 runs (8 atoms): from 6 s (5×5×5 k-mesh, bands at 4 k-points) to 10 s (75 k-points, bands at 49 k-points) on 4 vCPUs (AMD EPYC), summing to 23 s.", "Our DFT code, HSE06 single point with band energies (8 atoms, 75 k-points, bands at 4 k-points): 73 s on 16 vCPUs (AMD EPYC).", "Our DFT code, r²SCAN DFPT Γ-point phonons, permittivity and Born charges with their ground state (8 atoms, 75 k-points, 7×7×7 k-mesh for the density and further k-points of its own for the field's response): 46 s on 16 vCPUs (AMD EPYC).", "pydefect, finite-size charge corrections, 9 runs: 2 to 3 s each on 4 vCPUs, summing to 22 s.", "Its runs, timed or not, include those on the perfect crystal, and any on an element, but not those behind its hull of competing phases."]}}